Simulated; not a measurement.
{"material": "amorphous SiO₂/largely crystalline HfO₂ with an oxide layer of 75% Al and 25% Ga", "family": "dipole layers between amorphous silica and largely crystalline hafnia", "design": {"dopant": "Ga", "codopant": "Al", "share": 75}, "added_cations_1e14_per_cm2": {"Al": 5.44, "Ga": 1.81}, "method": "Learned potentials made this structure. NEP89 quenched the two films, and PET-MAD relaxed them, and then, with every mass set to 25 u, melted the middle of the stack at 5000 K, held it at 3200 K for 4.5 ps, cooled it to 1400 K in 9 ps and then to 100 K, and relaxed it. r²SCAN at 500 eV (PAW, Γ point, dipole correction) then relaxed it for up to 12 steps, towards 0.12 eV/Å. Atoms tagged 0 stayed where the potentials put them, and those tagged 2 moved as one body. The undoped stacks' and crystalline oxides' values were calculated beforehand in the DFT code, with the same PAW files. A threshold shift is the vacuum step of a blank, which is the same stack with a layer of HfO₂, less this stack's.", "check_against_measurements": "This method missed its check: for six elements, differences between mean shifts were 0.32 V off, where 0.25 was allowed and predicting no change gives 0.44. That supports a large change's direction, and not its size. The other quantities are unchecked. Measured with Al alone, in other stacks: +40 mV for each 10¹⁴/cm² (Suarez-Segovia et al., IEEE Electron Device Letters), and +0.12 V for 0.56 nm of its oxide (Zheng et al., IEEE Transactions on Electron Devices, 2022). No measured shift was compared for Ga.", "limits": "There is no silicon channel, gate metal or fixed charge, and the layer was put at the interface by hand. The potentials have no explicit long-range electrostatics. PET-MAD's energies favour large dipoles more than r²SCAN's do, so it probably exaggerates differences between layers. The slab's free faces can set its gap. The melt's height is fixed by an assumed volume for each oxide, which the added thickness mostly repeats.", "note": "This is one small glass. Its step scatters from glass to glass by 0.6 to 1.2 V, depending on the layer, so only the mean of many is a prediction. A state's shares are as the DFT code divides it among the atoms, and another division would give other shares.", "zero_of_the_shifts": "The blank only adds HfO₂ to HfO₂, which should shift nothing, yet its vacuum step lies 0.26 ± 0.05 V from that of the stack with no layer, for an unknown cause. So the zero of these shifts is unsure by about that much, and those from the blank were mostly more negative than the measured ones.", "threshold_shift_of_all_cells_V": {"mean": 0.193, "standard_error": 0.076, "cells": 128, "mean_from_the_stack_with_no_layer": 0.458}, "r2SCAN": {"vacuum_step_hafnia_less_silica_eV": -1.406, "slab_gap_eV": 4.042, "highest_filled_state_shares": {"Si": 0.0, "O": 0.93, "Hf": 0.06, "Al": 0.01, "Ga": 0.0}, "lowest_empty_state_shares": {"Si": 0.01, "O": 0.51, "Hf": 0.12, "Al": 0.03, "Ga": 0.33}, "threshold_shift_V": -0.21, "largest_force_left_eV_per_angstrom": 0.075, "dopants": {"Al": {"effective_coordination_number": 4.26, "oxygen_bond_angstrom": 1.817, "share_of_its_oxygens_on_Si": 0.27, "share_of_its_oxygens_on_Hf": 0.68}, "Ga": {"effective_coordination_number": 3.84, "oxygen_bond_angstrom": 1.861, "share_of_its_oxygens_on_Si": 0.14, "share_of_its_oxygens_on_Hf": 0.86}}, "Si_O_Si_bridges": 44, "oxygens_on_one_Si": 8, "O_O_bonds": 0}, "structure_from_the_learned_potentials": {"cell_angstrom": [10.5, 10.5, 28.0], "elements": "Si O Si O O O O O O Si O O O O Si Si O Si O Si O O O O Si O Si Si O O Si O O Si Si Si O O O Si O Si O O O Si Si Si Si O O O O O O O O O O O Si Si O O Si O O Si O O O O Hf O O O O O O O O O O O Hf Hf Hf O Hf O O O O O Hf Hf O O Hf O Hf O O O Hf O O O O Hf Hf O O Hf O O O O Hf Hf O O Hf Hf O O Hf O O Hf O O O Hf Hf O O O Hf O Hf O Hf O Al O Al O O O Ga O O O Al O O Al Ga O Al O O Al", "tags": "11101010110010101110000110000110000010011010110111100110111000100001110011112122211211121222111221212222121122212221211121121112211112211221222211111111111111111111", "positions_angstrom": [[6.318, 9.694, 10.598], [0.005, 0.675, 10.102], [2.874, 7.937, 11.622], [9.895, 1.526, 5.975], [6.729, 2.16, 11.813], [2.95, 8.216, 5.253], [3.808, 6.718, 12.142], [3.954, 6.67, 8.678], [9.479, 2.298, 11.858], [0.419, 1.539, 11.483], [7.539, 0.433, 5.207], [5.524, 9.154, 5.178], [1.353, 7.326, 11.552], [8.316, 4.594, 7.619], [7.403, 8.285, 13.186], [4.426, 3.384, 8.501], [4.212, 2.258, 12.416], [7.264, 4.428, 8.832], [1.456, 2.452, 10.519], [0.412, 2.685, 6.518], [1.203, 8.597, 7.164], [1.874, 0.763, 8.143], [1.94, 2.366, 6.102], [7.295, 5.677, 9.914], [8.173, 5.83, 11.278], [10.326, 4.081, 5.953], [7.068, 9.426, 5.648], [8.041, 10.284, 8.248], [0.317, 2.795, 8.147], [5.693, 8.493, 9.705], [4.445, 3.223, 13.701], [9.375, 7.399, 7.199], [2.1, 6.208, 6.747], [9.219, 7.242, 5.581], [4.06, 9.236, 5.908], [2.875, 1.327, 6.953], [3.195, 4.21, 13.925], [3.12, 4.274, 8.173], [8.546, 5.795, 5.256], [8.079, 2.924, 11.388], [6.878, 9.313, 12.038], [1.636, 7.568, 5.975], [7.582, 6.85, 12.347], [5.764, 4.244, 8.148], [7.9, 3.261, 9.815], [5.205, 1.909, 11.209], [8.265, 1.59, 6.084], [4.274, 8.226, 8.96], [0.505, 6.781, 10.312], [4.746, 2.896, 10.013], [7.614, 10.231, 9.775], [0.289, 7.352, 5.048], [3.415, 0.221, 5.909], [9.734, 5.938, 10.904], [3.178, 8.568, 10.117], [9.588, 9.929, 7.912], [8.005, 4.412, 12.257], [5.204, 0.378, 10.705], [8.851, 8.658, 13.769], [7.849, 1.303, 7.662], [10.303, 8.498, 7.962], [2.657, 5.803, 8.222], [1.434, 5.925, 9.292], [7.112, 9.356, 7.28], [8.732, 4.411, 6.075], [4.313, 8.902, 7.459], [8.168, 8.371, 5.047], [0.933, 1.66, 9.153], [2.921, 9.162, 12.645], [10.403, 8.036, 9.491], [4.19, 2.051, 7.598], [7.878, 3.098, 5.582], [4.054, 9.95, 17.226], [9.386, 5.581, 17.342], [0.727, 6.038, 19.128], [4.254, 8.555, 18.962], [0.743, 4.286, 22.952], [4.271, 3.268, 19.245], [4.245, 4.287, 22.952], [0.744, 9.536, 22.953], [9.496, 1.877, 20.943], [4.272, 0.758, 19.17], [2.613, 3.42, 17.275], [7.745, 9.534, 22.952], [7.669, 9.946, 17.469], [4.21, 4.608, 17.784], [5.962, 7.413, 18.848], [4.246, 9.535, 22.952], [2.514, 7.395, 18.815], [5.996, 9.852, 21.133], [5.993, 1.879, 20.943], [9.496, 9.852, 21.132], [2.259, 0.454, 17.568], [7.643, 5.982, 19.154], [0.846, 4.694, 17.271], [2.494, 8.385, 22.523], [4.242, 7.095, 22.89], [3.558, 10.325, 15.327], [9.496, 3.135, 22.525], [7.6, 3.491, 15.301], [4.245, 5.72, 21.422], [7.747, 4.286, 22.953], [7.747, 7.093, 22.893], [4.246, 1.845, 22.9], [9.437, 7.193, 18.648], [2.495, 4.604, 21.134], [5.974, 8.594, 16.945], [7.9, 0.896, 15.802], [9.496, 4.599, 21.13], [5.995, 3.135, 22.526], [9.496, 8.384, 22.524], [7.6, 0.699, 19.199], [0.745, 7.093, 22.897], [4.246, 0.473, 21.427], [2.489, 7.131, 20.939], [4.287, 5.99, 19.341], [0.746, 1.844, 22.898], [10.177, 2.87, 16.778], [7.541, 4.792, 17.119], [2.045, 10.104, 14.102], [2.497, 1.882, 20.944], [0.227, 0.018, 15.233], [9.607, 2.178, 18.826], [2.495, 3.137, 22.527], [0.756, 0.791, 19.424], [0.676, 8.527, 18.68], [2.482, 2.089, 18.852], [5.996, 4.602, 21.134], [5.996, 7.128, 20.941], [5.954, 2.031, 18.836], [2.692, 5.939, 17.422], [0.742, 3.291, 19.067], [5.781, 6.042, 17.259], [7.746, 0.47, 21.425], [0.745, 5.722, 21.423], [7.894, 3.21, 18.506], [7.745, 8.51, 18.94], [7.745, 1.843, 22.895], [0.747, 0.472, 21.426], [1.052, 5.792, 15.681], [7.747, 5.719, 21.423], [9.498, 7.128, 20.941], [5.995, 8.385, 22.523], [2.496, 9.856, 21.135], [2.322, 7.044, 15.758], [5.512, 4.57, 13.417], [5.827, 7.193, 15.64], [2.758, 8.344, 16.975], [5.128, 2.306, 14.797], [6.232, 8.152, 14.244], [9.993, 8.704, 15.162], [1.293, 8.278, 14.773], [9.65, 0.4, 17.633], [5.818, 3.384, 17.169], [7.168, 4.681, 14.05], [4.05, 6.676, 15.086], [9.1, 8.437, 16.789], [0.743, 10.159, 18.068], [9.681, 1.364, 15.866], [5.876, 0.774, 17.152], [4.029, 5.745, 13.552], [1.09, 0.905, 12.768], [7.172, 5.944, 15.275], [6.494, 2.088, 15.828]]}, "structure_after_r2SCAN": {"cell_angstrom": [10.5, 10.5, 28.0], "elements": "Si O Si O O O O O O Si O O O O Si Si O Si O Si O O O O Si O Si Si O O Si O O Si Si Si O O O Si O Si O O O Si Si Si Si O O O O O O O O O O O Si Si O O Si O O Si O O O O Hf O O O O O O O O O O O Hf Hf Hf O Hf O O O O O Hf Hf O O Hf O Hf O O O Hf O O O O Hf Hf O O Hf O O O O Hf Hf O O Hf Hf O O Hf O O Hf O O O Hf Hf O O O Hf O Hf O Hf O Al O Al O O O Ga O O O Al O O Al Ga O Al O O Al", "tags": "11101010110010101110000110000110000010011010110111100110111000100001110011112122211211121222111221212222121122212221211121121112211112211221222211111111111111111111", "positions_angstrom": [[6.256, 9.722, 10.519], [-0.053, 0.691, 10.069], [2.79, 8.024, 11.508], [9.895, 1.526, 5.975], [6.618, 2.173, 11.812], [2.95, 8.216, 5.253], [3.782, 6.825, 11.939], [3.954, 6.67, 8.678], [9.362, 2.332, 11.806], [0.298, 1.594, 11.431], [7.539, 0.433, 5.207], [5.524, 9.154, 5.178], [1.302, 7.338, 11.522], [8.316, 4.594, 7.619], [7.222, 8.318, 13.085], [4.426, 3.384, 8.501], [4.046, 2.161, 12.309], [7.247, 4.446, 8.805], [1.394, 2.467, 10.514], [0.412, 2.685, 6.518], [1.203, 8.597, 7.164], [1.874, 0.763, 8.143], [1.94, 2.366, 6.102], [7.271, 5.715, 9.849], [8.105, 5.864, 11.23], [10.326, 4.081, 5.953], [7.068, 9.426, 5.648], [8.041, 10.284, 8.248], [0.317, 2.795, 8.147], [5.644, 8.482, 9.691], [4.173, 3.264, 13.494], [9.375, 7.399, 7.199], [2.1, 6.208, 6.747], [9.219, 7.242, 5.581], [4.06, 9.236, 5.908], [2.875, 1.327, 6.953], [2.922, 4.268, 13.569], [3.12, 4.274, 8.173], [8.546, 5.795, 5.256], [7.956, 2.944, 11.356], [6.767, 9.388, 11.973], [1.636, 7.568, 5.975], [7.436, 6.866, 12.274], [5.764, 4.244, 8.148], [7.807, 3.256, 9.786], [5.12, 1.895, 11.158], [8.265, 1.59, 6.084], [4.236, 8.231, 8.937], [0.462, 6.761, 10.292], [4.704, 2.953, 10.021], [7.592, 10.234, 9.762], [0.289, 7.352, 5.048], [3.415, 0.221, 5.909], [9.678, 5.943, 10.901], [3.077, 8.641, 10.001], [9.588, 9.929, 7.912], [7.873, 4.445, 12.184], [5.143, 0.406, 10.558], [8.669, 8.702, 13.635], [7.849, 1.303, 7.662], [10.303, 8.498, 7.962], [2.657, 5.803, 8.222], [1.418, 5.916, 9.286], [7.112, 9.356, 7.28], [8.732, 4.411, 6.075], [4.313, 8.902, 7.459], [8.168, 8.371, 5.047], [0.918, 1.656, 9.141], [2.796, 9.248, 12.529], [10.375, 8.028, 9.486], [4.19, 2.051, 7.598], [7.878, 3.098, 5.582], [3.747, 10.067, 17.022], [9.052, 5.68, 17.08], [0.354, 6.193, 18.876], [3.88, 8.7, 18.758], [0.355, 4.44, 22.664], [3.876, 3.4, 18.976], [3.856, 4.44, 22.664], [0.356, 9.689, 22.665], [9.108, 2.031, 20.655], [3.917, 0.899, 18.882], [2.258, 3.521, 16.98], [7.356, 9.688, 22.664], [7.311, 10.068, 17.236], [3.832, 4.725, 17.517], [5.573, 7.56, 18.584], [3.858, 9.688, 22.664], [2.139, 7.524, 18.534], [5.607, 10.006, 20.845], [5.605, 2.033, 20.655], [9.108, 10.005, 20.844], [1.929, 0.556, 17.306], [7.258, 6.103, 18.848], [0.472, 4.778, 16.953], [2.106, 8.538, 22.235], [3.853, 7.248, 22.602], [3.349, 10.465, 15.128], [9.107, 3.289, 22.237], [7.308, 3.562, 15.106], [3.857, 5.874, 21.134], [7.359, 4.439, 22.665], [7.359, 7.247, 22.605], [3.858, 1.999, 22.611], [9.086, 7.319, 18.37], [2.106, 4.758, 20.846], [5.603, 8.722, 16.712], [7.578, 0.949, 15.48], [9.108, 4.753, 20.842], [5.607, 3.288, 22.238], [9.108, 8.538, 22.236], [7.219, 0.83, 18.951], [0.357, 7.247, 22.609], [3.858, 0.626, 21.139], [2.101, 7.284, 20.651], [3.896, 6.125, 19.055], [0.358, 1.998, 22.61], [9.865, 2.932, 16.483], [7.17, 4.937, 16.917], [1.839, 10.137, 13.972], [2.108, 2.036, 20.656], [0.013, 0.025, 15.21], [9.256, 2.304, 18.553], [2.107, 3.29, 22.239], [0.384, 0.915, 19.116], [0.342, 8.667, 18.324], [2.112, 2.212, 18.557], [5.608, 4.756, 20.846], [5.608, 7.282, 20.653], [5.596, 2.184, 18.574], [2.28, 6.036, 17.156], [0.375, 3.435, 18.78], [5.39, 6.186, 17.006], [7.358, 0.624, 21.137], [0.356, 5.875, 21.135], [7.544, 3.319, 18.24], [7.368, 8.638, 18.691], [7.357, 1.997, 22.607], [0.358, 0.626, 21.138], [0.751, 5.816, 15.335], [7.359, 5.873, 21.135], [9.11, 7.281, 20.653], [5.607, 8.539, 22.234], [2.108, 10.01, 20.847], [2.041, 7.061, 15.504], [5.278, 4.58, 13.184], [5.483, 7.276, 15.428], [2.53, 8.404, 16.69], [4.767, 2.444, 14.701], [5.999, 8.233, 14.084], [9.779, 8.728, 15.025], [1.047, 8.31, 14.558], [9.24, 0.513, 17.394], [5.474, 3.546, 16.949], [6.916, 4.75, 13.859], [3.764, 6.691, 14.831], [8.76, 8.502, 16.577], [0.376, 10.304, 17.716], [9.355, 1.409, 15.601], [5.586, 0.914, 16.91], [3.821, 5.772, 13.291], [0.903, 0.974, 12.752], [6.833, 6.013, 15.073], [6.211, 2.176, 15.594]]}, "run_times": ["melt and quench of 2 cells with the learned potential PET-MAD, 64 runs (164 atoms): 2,020 to 6,448 s each on 4 vCPUs (AMD EPYC, Intel Xeon).", "r²SCAN relaxation, 128 runs (164 atoms): 102 to 666 s each on 16 vCPUs (AMD EPYC, Intel Xeon).", "HSE06 single point, 4 runs (164 atoms): 408 to 1,128 s each on 16 vCPUs (AMD EPYC, Intel Xeon)."]}